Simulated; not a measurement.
{"material": "amorphous Si₃N₄", "defect": "Br in place of N", "method": "These results are calculated by density functional theory, in the hybrid HSE06 unless a key names another functional. The film is modelled by 6 periodic cells, with no surface, which were chosen from 32 for a low energy, a wide gap and few dangling bonds. First learned NEP potentials quenched them from the melt at about 20 K/ps and a chosen density, with springs against gas molecules, and the learned PET-MAD-S 1.6 annealed those. r²SCAN then aged each by keeping whichever of over 100 local disturbances lowered it, and r²SCAN+rVV10 relaxed it to zero stress. Plain r²SCAN then relaxed its atoms once more. Each site is a random N atom of a cell. The film only relaxes about the defect, and isn't melted or annealed with it, so an impurity that was there during growth may be bonded otherwise. Our plane-wave PAW DFT code relaxed each charge at fixed volume and spin, first in r²SCAN (500 eV) from distorted starts and from the neighbouring charges' structures, and then in HSE06 (450 eV) from the best of those, at Γ. Spin–orbit coupling and zero-point motion are left out. Charged cells have Kumagai and Oba's correction, and vertical levels that of Gake et al., both in our own code, with the film's dielectric constants from perturbation theory in r²SCAN, at Γ in one to three of its cells.", "known_error": "In our tests, mostly on vacancies, H and main-group guests in oxides and nitrides, a site's thermodynamic level in HSE06 moved by 0.05 eV in VASP at the same structures (root mean square), by 0.2 in a cell four times as large, and by 0.2 with 60% more starts, which moved a mean of six sites by 0.1. Most hardly moved, and a few by 1 eV or more. Those starts moved HSE06's vertical levels by 0.4 eV, and formation energies in both HSE06 and r²SCAN by 0.2, apart from two sites in Si₃N₄. Where we compared them, HSE06's gaps of such cells lay from about 1.5 eV under measured ones (SiO₂ and AlN) to about 1 over (Nb₂O₅), so whether a level near an edge is in a real film's gap isn't settled.", "check_against_measurements": "We found no measured level of an identified defect in an amorphous nitride. In HSE06, eleven vertical levels in amorphous oxides were 0.9 eV from measured absorption, photoemission and detrapping energies (root mean square), which misses our bar of 0.6, though an absorption also has the attraction that these leave out. The error in a change was 1.2 eV, against 2.1 for predicting none. HSE06's thermodynamic levels in two silicate glasses failed against redox potentials in melts: under 80% of pairs were in order, and changes were worse than predicting none. A melt compensates each charge and these cells don't, and the errors follow the defect's charge, by about 1 eV for each unit.", "warnings": ["Some of these results are doubtful; see the notes after them."], "definitions": "A level is the Fermi level at which two relaxed charges are equal in energy, whatever barrier lies between them. A vertical level keeps the atoms of its first charge, and has no attraction between electron and hole. Each method's edges are its own highest filled and lowest empty levels of the same cell with nothing added. They can be tail states, and they and the film's own traps can lie on the miscoordinated atoms that a fast quench leaves. U is the level at which a charge gains an electron less that at which it loses one. It is given only at sites where every carrier is on or beside the defect, so its mean needn't be the difference of the mean levels. A carrier counts as spread if under about half of it lies in a sphere of 15 atoms' volume. So small a cell can't hold a shallow, hydrogen-like state. A state with no unpaired electron is spin-restricted. Each method has its own state of each charge, which is the lowest that it found, except that one with a spread carrier has to be 0.7 eV lower to count, and one with a carrier trapped elsewhere 0.5 eV. Charges that weren't tried can be lower, as the film itself can trap further carriers. A bond is any contact within 0.45 Å of the covalent radii's sum that no third atom bridges at over 80°. Formation energies have the Fermi level at the method's own valence edge, and exchange atoms with solid Br₂ and N₂ molecules. They leave out what the glass itself gained, where undoing the defect shows a gain. An atom's spin or share is that in its Voronoi cell.", "charges_tried": ["+2", "+1", "0", "−1"], "site": "2 of 6", "place_angstrom": [-0.05, 8.21, 4.43], "bonds_of_the_N_that_was_there_in_r2scan": "Si at 1.73, Si at 1.75, Si at 1.76 Å", "the_host_cells_atoms_by_number_of_bonds_in_r2scan": {"N": {"2": 1, "3": 60, "4": 3}, "Si": {"4": 46, "5": 2}}, "structure_before_relaxing_made_from_the_r2scan_host": {"lattice_angstrom": [[10.619, -0.158, -0.106], [-0.158, 10.69, -0.141], [-0.106, -0.141, 10.479]], "positions_angstrom": {"N1": [0.55, 4.46, 7.62], "N2": [4.6, 6.64, 1.6], "N3": [0.06, 0.04, 9.48], "N4": [8.17, 7.61, 5.54], "N5": [5.01, 1.41, 7.91], "N6": [9.99, 6.92, 7.73], "N7": [3.79, 0.19, 2.84], "N8": [1.54, 6.43, 2.78], "N9": [5.34, 2.45, 2.53], "N10": [9.63, 4.79, 9.61], "N11": [8.57, 9.39, 0.23], "N12": [2.85, 2.61, 3.83], "N13": [8.96, 4.4, 1.33], "N14": [6.06, 8.9, 1.23], "N15": [9.39, 5.34, 3.94], "N16": [0.97, 1.73, 7.36], "N17": [8.9, 1.53, 7.37], "N18": [7.3, 2.91, 9.3], "N19": [1.65, 4.62, 5.12], "N20": [2.07, 8.1, 8.61], "N21": [0.48, 9.07, 1.73], "N22": [0.34, 3.34, 2.8], "N23": [2.88, 5.61, 7.9], "N24": [4.03, 3.67, 6.18], "N25": [1.42, 6.94, 6.08], "N26": [4.28, 9.87, 5.14], "N27": [3.47, 9.45, 0.34], "N28": [5.15, 1.53, 4.97], "N29": [1.36, 10.52, 4.1], "N30": [8.09, 2.64, 3.16], "N31": [10.11, 2.69, 4.92], "N32": [9.4, 1.93, 0.3], "N33": [3.03, 3.09, 8.62], "N34": [6.72, 2.96, 6.47], "N35": [8.3, 8.12, 2.8], "N36": [1.63, 1.11, 1.49], "N37": [6.93, 7.29, 7.66], "N38": [3.98, 5.3, 3.74], "N39": [2.85, 8.22, 4.15], "N40": [4.43, 7.19, 9.51], "N41": [4.89, 9.41, 8.45], "N42": [5.58, 4.73, 8.1], "N43": [5.77, 7.71, 4.06], "N44": [2.2, 6.57, 0.4], "N45": [4.1, 1.62, 0.25], "N46": [9.72, 0.06, 5.54], "N47": [6.36, 5.55, 5.37], "N48": [7.35, 0.08, 9.34], "N49": [6.81, -0.2, 6.52], "N50": [6.74, 5.3, 2.7], "N51": [0.83, 9.57, 6.78], "N52": [9.88, 0.44, 2.74], "N53": [7.0, 0.95, 1.13], "N54": [2.98, 3.95, 1.55], "N55": [4.83, 7.48, 6.45], "N56": [7.17, 5.92, -0.07], "N57": [9.87, 6.99, 0.83], "N58": [8.34, 4.55, 7.32], "N59": [5.41, 4.22, 0.36], "N60": [8.78, 9.35, 7.65], "N61": [2.68, 0.18, 8.81], "N62": [6.59, 10.54, 3.47], "N63": [0.72, 2.88, 10.04], "Si64": [0.19, 9.79, 5.16], "Si65": [4.62, 8.1, 0.63], "Si66": [0.58, 10.62, 2.52], "Si67": [3.36, 0.32, 1.18], "Si68": [1.91, 2.86, 2.38], "Si69": [5.16, 2.37, 6.41], "Si70": [6.01, 0.01, 8.06], "Si71": [3.22, 4.07, 4.69], "Si72": [8.54, 7.73, 7.23], "Si73": [5.89, 0.03, 5.09], "Si74": [6.84, 1.52, 2.72], "Si75": [4.31, 8.19, 5.04], "Si76": [7.69, 1.59, 10.31], "Si77": [8.51, -0.06, 6.72], "Si78": [5.98, 5.63, 1.19], "Si79": [5.6, 5.83, 3.87], "Si80": [3.21, 9.35, 9.07], "Si81": [0.13, 4.29, 4.31], "Si82": [1.45, 7.29, 4.33], "Si83": [6.7, 8.83, 2.92], "Si84": [3.69, 1.57, 9.02], "Si85": [9.71, 1.98, 3.33], "Si86": [8.93, 9.93, 9.21], "Si87": [9.95, 3.58, 0.15], "Si88": [8.23, 4.39, 2.87], "Si89": [1.65, 5.39, 6.66], "Si90": [4.47, 3.08, 1.15], "Si91": [3.94, 4.32, 7.79], "Si92": [1.3, 3.11, 8.44], "Si93": [10.22, 1.64, 6.21], "Si94": [6.99, 10.07, 0.37], "Si95": [4.25, 1.71, 3.57], "Si96": [9.39, 8.5, 1.46], "Si97": [3.05, 5.73, 2.02], "Si98": [9.09, 7.19, 4.14], "Si99": [6.51, 7.19, 5.89], "Si100": [0.37, 1.46, 0.15], "Si101": [1.14, 0.17, 8.07], "Si102": [8.85, 5.76, 0.32], "Si103": [7.93, 2.86, 7.65], "Si104": [2.77, 6.66, 9.3], "Si105": [0.94, 7.31, 1.36], "Si106": [5.31, 7.75, 8.09], "Si107": [6.71, 4.64, 6.7], "Si108": [2.96, 9.94, 4.0], "Si109": [6.38, 4.36, 9.57], "Si110": [0.9, 7.96, 7.35], "Si111": [9.78, 5.19, 8.0], "Br112": [-0.05, 8.21, 4.43]}}, "gap_in_hse06_ev": 4.48, "gap_in_r2scan_ev": 3.59, "levels": [{"charges": "+2/+1", "above_valence_edge_in_hse06_ev": 2.88, "below_conduction_edge_in_hse06_ev": 1.6, "above_valence_edge_in_r2scan_ev": 2.2, "notes_on_hse06": ["Here a carrier lies mainly on the film's atoms beyond the defect's first neighbours at charge +1, in a trap that the film has anyway or that the defect made."]}, {"charges": "+1/0", "above_valence_edge_in_hse06_ev": 2.59, "below_conduction_edge_in_hse06_ev": 1.89, "above_valence_edge_in_r2scan_ev": 2.13, "notes_on_hse06": ["Here a carrier lies mainly on the film's atoms beyond the defect's first neighbours at charge +1, in a trap that the film has anyway or that the defect made."]}, {"charges": "0/−1", "above_valence_edge_in_hse06_ev": 3.39, "below_conduction_edge_in_hse06_ev": 1.09, "above_valence_edge_in_r2scan_ev": 2.61, "notes_on_hse06": ["Here the spin changes on the atoms beside the Br, and hardly on the Br itself."]}, {"charges": "+2/0", "above_valence_edge_in_hse06_ev": 2.74, "below_conduction_edge_in_hse06_ev": 1.74, "above_valence_edge_in_r2scan_ev": 2.17}], "vertical_levels": [{"from_charge": "0", "to_charge": "+1", "above_valence_edge_in_hse06_ev": 1.08, "below_conduction_edge_in_hse06_ev": 3.4}, {"from_charge": "−1", "to_charge": "0", "above_valence_edge_in_hse06_ev": 1.54, "below_conduction_edge_in_hse06_ev": 2.94}], "states_in_hse06": [{"charge": "+2", "unpaired_electrons": 0, "lowest_of_the_charges_tried_at_fermi_levels": "below 2.74 eV", "formation_energy_in_r2scan_ev": 2.58, "correction_included_in_hse06_ev": 1.04, "bonds_of_the_added_Br": "Si at 2.19, Si at 2.27 Å", "unpaired_electrons_tried_in_either_method": [0], "starts": {"HSE06": 1, "r²SCAN": 10}, "largest_force_ev_per_angstrom": 0.013, "relaxed_positions_of_atoms_that_moved_over_0.15_angstrom": {"N8": [1.69, 6.35, 2.6], "N15": [9.22, 5.25, 3.88], "N19": [1.6, 4.8, 4.98], "N25": [1.65, 6.96, 6.02], "N35": [8.17, 8.04, 2.74], "N38": [3.85, 5.52, 4.17], "N39": [3.0, 8.13, 4.09], "N44": [2.1, 6.56, 0.19], "N50": [6.6, 5.24, 2.74], "Si64": [0.31, 10.12, 5.26], "Si82": [2.32, 6.55, 4.25], "Si88": [8.1, 4.28, 2.82], "Si97": [2.9, 5.71, 1.51], "Si98": [8.69, 6.94, 4.05], "Si110": [1.02, 7.99, 7.24], "Br112": [0.02, 8.09, 4.29]}}, {"charge": "+1", "unpaired_electrons": 1, "carriers": "some trapped elsewhere in the film", "formation_energy_in_r2scan_ev": 4.78, "correction_included_in_hse06_ev": 0.47, "bonds_of_the_added_Br": "Si at 2.19, Si at 2.27 Å", "atoms_with_most_spin": [{"atom": "Si94", "spin": 0.53, "from_the_added_atom_angstrom": 5.8, "bonds": "N at 1.76, N at 1.77, N at 1.78, N at 2.16 Å"}], "other_minima": [{"uncorrected_energy_over_this_in_hse06_ev": 0.24, "unpaired_electrons": 1}, {"uncorrected_energy_over_this_in_hse06_ev": 0.56, "unpaired_electrons": 1, "carriers": "on or beside the defect"}, {"uncorrected_energy_over_this_in_hse06_ev": 0.62, "unpaired_electrons": 1}], "unpaired_electrons_tried_in_either_method": [1], "starts": {"HSE06": 4, "r²SCAN": 18}, "largest_force_ev_per_angstrom": 0.024, "relaxed_positions_of_atoms_that_moved_over_0.15_angstrom": {"N2": [4.47, 6.54, 1.54], "N8": [1.68, 6.35, 2.6], "N14": [5.97, 8.79, 1.39], "N15": [9.23, 5.23, 3.87], "N19": [1.6, 4.8, 4.99], "N25": [1.65, 6.96, 6.03], "N38": [3.85, 5.52, 4.17], "N39": [3.02, 8.13, 4.09], "N44": [2.09, 6.56, 0.19], "N48": [7.47, 0.2, 9.17], "N50": [6.6, 5.24, 2.75], "N53": [6.95, 0.83, 1.05], "Si64": [0.32, 10.13, 5.27], "Si82": [2.33, 6.55, 4.25], "Si88": [8.1, 4.27, 2.82], "Si94": [6.79, 9.89, 0.27], "Si97": [2.89, 5.7, 1.51], "Si98": [8.72, 6.93, 4.05], "Si110": [1.02, 7.99, 7.25], "Br112": [0.04, 8.09, 4.28]}}, {"charge": "0", "unpaired_electrons": 0, "carriers": "on or beside the defect", "lowest_of_the_charges_tried_at_fermi_levels": "above 2.74 eV and below 3.39 eV", "formation_energy_in_r2scan_ev": 6.91, "bonds_of_the_added_Br": "Si at 2.25, Si at 2.33 Å", "other_minima": [{"uncorrected_energy_over_this_in_hse06_ev": 0.1, "unpaired_electrons": 0}], "unpaired_electrons_tried_in_either_method": [0, 2], "starts": {"HSE06": 2, "r²SCAN": 37}, "largest_force_ev_per_angstrom": 0.042, "relaxed_positions_of_atoms_that_moved_over_0.15_angstrom": {"N2": [4.45, 6.51, 1.54], "N4": [8.17, 7.49, 5.65], "N8": [1.69, 6.33, 2.6], "N11": [8.62, 9.27, -0.1], "N14": [5.95, 8.73, 1.35], "N15": [9.24, 5.01, 4.04], "N19": [1.61, 4.77, 5.0], "N21": [0.59, 9.1, 1.55], "N30": [8.07, 2.47, 3.16], "N31": [10.28, 2.6, 4.83], "N35": [8.18, 9.03, 2.27], "N37": [6.99, 7.34, 7.81], "N38": [3.85, 5.53, 4.21], "N39": [2.99, 8.11, 4.12], "N44": [2.08, 6.54, 0.19], "N48": [7.52, 0.29, 9.07], "N50": [6.5, 5.06, 2.78], "N52": [10.0, 0.45, 2.65], "N53": [7.07, 0.73, 1.1], "N57": [9.84, 6.98, 1.01], "N60": [8.85, 9.4, 7.5], "N62": [6.45, 10.51, 3.51], "Si64": [0.26, 10.01, 5.21], "Si74": [6.82, 1.35, 2.68], "Si82": [2.3, 6.54, 4.27], "Si86": [8.87, 10.05, 9.04], "Si88": [8.09, 4.2, 2.89], "Si94": [7.3, 9.74, 0.9], "Si96": [9.47, 8.62, 1.26], "Si97": [2.89, 5.67, 1.5], "Si98": [8.47, 6.65, 4.13], "Si99": [6.53, 7.17, 6.07], "Si106": [5.38, 7.83, 8.2], "Br112": [-0.2, 8.09, 4.14]}}, {"charge": "−1", "unpaired_electrons": 1, "carriers": "on or beside the defect", "lowest_of_the_charges_tried_at_fermi_levels": "above 3.39 eV", "formation_energy_in_r2scan_ev": 9.52, "correction_included_in_hse06_ev": -0.07, "bonds_of_the_added_Br": "Si at 2.24, Si at 2.56 Å", "shortest_new_or_shortened_unbridged_contacts_between_the_films_cations": ["Si72–Si98 at 2.55 Å"], "atoms_with_most_spin": [{"atom": "Si98", "spin": 0.5, "from_the_added_atom_angstrom": 2.6, "bonds": "N at 1.74, N at 1.97, Si at 2.55, Br at 2.56 Å"}], "other_minima": [{"uncorrected_energy_over_this_in_hse06_ev": -0.32, "unpaired_electrons": 1, "carriers": "some trapped elsewhere in the film"}], "unpaired_electrons_tried_in_either_method": [1], "starts": {"HSE06": 2, "r²SCAN": 34}, "largest_force_ev_per_angstrom": 0.027, "relaxed_positions_of_atoms_that_moved_over_0.15_angstrom": {"N2": [4.44, 6.53, 1.5], "N4": [7.5, 8.72, 5.18], "N6": [10.2, 6.89, 7.84], "N8": [1.69, 6.33, 2.61], "N10": [9.71, 4.8, 9.77], "N11": [8.65, 9.32, -0.05], "N14": [5.95, 8.72, 1.09], "N15": [9.25, 4.9, 4.15], "N17": [9.16, 1.97, 7.6], "N20": [2.16, 8.2, 8.48], "N31": [10.28, 2.48, 4.88], "N34": [6.75, 3.19, 6.55], "N35": [8.13, 8.91, 2.3], "N38": [3.88, 5.54, 4.23], "N44": [2.07, 6.57, 0.19], "N47": [6.65, 5.76, 5.41], "N48": [7.56, 0.26, 9.08], "N49": [6.81, 0.11, 6.55], "N50": [6.61, 5.2, 2.79], "N53": [7.1, 0.73, 1.13], "N57": [9.84, 6.97, 1.03], "N58": [8.31, 4.77, 7.55], "N60": [8.77, 9.15, 7.48], "N62": [6.49, 10.64, 3.57], "Si64": [0.23, 10.04, 5.2], "Si70": [6.14, 0.16, 8.12], "Si72": [8.66, 7.45, 7.24], "Si73": [5.81, 0.14, 5.17], "Si77": [8.31, -0.69, 6.28], "Si81": [0.12, 4.11, 4.32], "Si82": [2.27, 6.57, 4.27], "Si83": [6.98, 8.94, 3.51], "Si86": [8.85, 9.97, 8.97], "Si88": [8.13, 4.21, 2.91], "Si93": [10.13, 1.67, 6.34], "Si94": [7.25, 9.68, 0.94], "Si96": [9.46, 8.61, 1.29], "Si97": [2.89, 5.69, 1.49], "Si98": [8.52, 6.22, 5.01], "Si99": [6.47, 7.48, 5.87], "Si103": [7.96, 3.0, 7.77], "Si104": [2.76, 6.75, 9.16], "Si107": [6.71, 4.87, 6.91], "Si110": [1.01, 8.0, 7.24], "Si111": [9.87, 5.19, 8.15], "Br112": [-0.42, 8.12, 4.27]}}], "notes_on_the_results": {"warnings": ["In Si₃N₄, in both HSE06 and r²SCAN, a longer search lowered a few sites of defects in place of N by 2 eV or more, as the network rebonded about them, so these formation energies are the least settled."]}}